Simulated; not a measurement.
{"formula": "Nb2CoIr9", "space_group": "P4/mmm", "property": "relaxed structure and formation energy", "method": {"name": "r²SCAN", "program": "dft", "known_error": "On magnetic metals in our tests, it missed measured formation enthalpies by 0.08 eV per atom and volumes by 2% on average. Its competing phases and elements may have used any of our builds. Put on one zero, their energies agreed within 0.13 meV per atom in nine of ten, but about one magnetic run in fifty ended in another state."}, "notes": ["A learned potential took the relaxation's first steps, and DFT finished it. No distortion of lower symmetry was looked for, except any that an order of spins or orbitals brings, so the crystal may be unstable against one.", "The values with spin–orbit coupling rest on a further run, with no atom moved and the spins started along c. All the others leave it out.", "The hull is built from a list of measured and predicted phases of these elements, in the same method. Most of those were relaxed by a learned potential and then loosely by DFT, which in a few left the potential's cell as it was.", "In our tests the cohesive energies of 22 transition metals missed by 0.4 eV per atom on average, and a compound carries its elements' errors in proportion.", "The states at the Fermi level are averaged over about 0.1 eV.", "A label such as Ir1 counts that element's sites, in the structure's order.", "The formation energy is relative to bcc Nb, ferromagnetic fcc Co (lower in r²SCAN than its usual form) and fcc Ir.", "Our list of phases has no other structure of this formula, so none was compared.", "r²SCAN puts the magnetic metals Cr, Fe and Co too low in energy beside many of their compounds, so one that has been made can seem unstable, most of all where that element is among its competing phases. In our tests, the formation energies of CoSb, Co₂P, Zr₂Co, HfCo₂, FeGe, FeSi and Cr₃Si lay about 0.1 to 0.2 eV per atom above measured ones, but those of Pt's alloys with Cr or Fe (CrPt₃, FePt, FePt₃ and Fe₃Pt) lay about as far below.", "r²SCAN can give a metal moments that are too large, or that the real one lacks, and can choose the wrong order."], "values": {"formation_energy_eV_per_atom": -0.423, "energy_above_hull_meV_per_atom": 35, "cohesive_energy_eV_per_atom": 7.23, "band_gap_eV": 0.0, "states_at_fermi_level_per_eV_per_atom": 0.59, "unenhanced_sommerfeld_coefficient_mJ_per_K2_per_mol_of_atoms": 1.39, "density_g_per_cm3": 18.91, "volume_Å3_per_atom": 14.45, "magnetic_order": "antiferromagnetic", "kind_of_order_is_decided_in_this_method": true, "net_moment_μB_per_formula_unit": 0.0, "formation_energy_with_spin_orbit_eV_per_atom": -0.417, "band_gap_with_spin_orbit_eV": 0.0, "states_at_fermi_level_with_spin_orbit_per_eV_per_atom": 0.63, "dimensions_of_bonding": 3, "is_polar": false, "nearest_neighbours_Å": {"Co–Ir": 2.7, "Ir–Ir": 2.7, "Nb–Ir": 2.72}, "neighbours": {"Nb": "12 Ir (4 at 2.72, 4 at 2.74 and 4 at 2.77 Å) [cuboctahedron]", "Co": "12 Ir (8 at 2.70 and 4 at 2.74 Å) [cuboctahedron]", "Ir1": "8 Ir at 2.70 Å and 4 Co at 2.74 Å [cuboctahedron]", "Ir2": "8 Ir at 2.74 Å and 4 Nb at 2.77 Å [cuboctahedron]", "Ir3": "4 Nb at 2.74 Å and 8 Ir (4 at 2.74 and 4 at 2.75 Å) [cuboctahedron]", "Ir4": "2 Co at 2.70 Å, 8 Ir (2 at 2.70, 4 at 2.74 and 2 at 2.75 Å) and 2 Nb at 2.72 Å [cuboctahedron]"}, "shortest_distances_of_other_pairs_Å": {"Nb–Co": 3.8, "Nb–Nb": 3.87, "Co–Co": 3.87}, "lowest_mixture_of_other_formulas": [{"formula": "NbIr3", "space_group": "P6_3/mmc", "share_of_atoms": 0.667, "formation_energy_eV_per_atom": -0.687, "structure_is_by_analogy": true}, {"formula": "Ir", "share_of_atoms": 0.25}, {"formula": "Co", "share_of_atoms": 0.083}], "energy_above_that_mixture_meV_per_atom": 35}, "structure": {"cell": {"a": 3.871, "c": 11.571}, "sites": [["Nb", "2g", 0, 0, 0.3283], ["Co", "1a", 0, 0, 0], ["Ir", "1c", 0.5, 0.5, 0], ["Ir", "2e", 0, 0.5, 0.5], ["Ir", "2h", 0.5, 0.5, 0.3319], ["Ir", "4i", 0, 0.5, 0.1629]], "relaxed_in": "r²SCAN", "before_relaxation": {"source": "a calculated one from the Alexandria database", "space_group": "P4/mmm", "cell": {"a": 3.897, "c": 11.658}, "sites": [["Nb", "2g", 0, 0, 0.3284], ["Co", "1a", 0, 0, 0], ["Ir", "1c", 0.5, 0.5, 0], ["Ir", "2e", 0, 0.5, 0.5], ["Ir", "2h", 0.5, 0.5, 0.3315], ["Ir", "4i", 0, 0.5, 0.1619]]}}, "notes_on_the_results": {"notes": ["The NbIr₃ in the mixture lies 9 meV per atom below a measured form, which is in space group Pm-3m (COD 1538111)."]}, "run_times": {"relaxation_and_ground_state": ["The learned potential PET-OMat, first guess at the structure, which DFT may not use (12 atoms): 8 s on 4 vCPUs (AMD EPYC).", "r²SCAN single point, 4 runs (12 atoms): from 14 s (256 k-points, light settings) to 27 s (256 k-points, spin-polarised, light settings) on 4 vCPUs (Intel Xeon), summing to 81 s.", "r²SCAN single point, 9 runs (spin-polarised): from 10 s (24 atoms, 128 k-points, light settings) to 61 s (48 atoms, 64 k-points, light settings) on 16 vCPUs, summing to 3.4 min.", "r²SCAN relaxation (12 atoms, 256 k-points, spin-polarised, 5 steps): 11 s on 16 vCPUs (AMD EPYC).", "r²SCAN single point with band energies (24 atoms, 324 k-points, bands at 77 k-points, spin-polarised): 41 s on 16 vCPUs (AMD EPYC).", "r²SCAN single point with density of states (24 atoms, 98 k-points, 784-point k-mesh for the density of states, spin-polarised): 37 s on 16 vCPUs (AMD EPYC).", "r²SCAN+SOC single point with density of states (24 atoms, 98 k-points, 784-point k-mesh for the density of states): 91 s on 16 vCPUs (AMD EPYC).", "Together these used 1.8 vCPU-hours."]}}